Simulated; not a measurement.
{"material": "amorphous SiO₂/largely crystalline HfO₂ with an oxide layer of 75% Ge and 25% Sr", "family": "dipole layers between amorphous silica and largely crystalline hafnia", "design": {"dopant": "Ge", "codopant": "Sr", "share": 25}, "added_cations_1e14_per_cm2": {"Ge": 5.44, "Sr": 1.81}, "method": "Learned potentials made this structure. NEP89 quenched the two films, and PET-MAD relaxed them, and then, with every mass set to 25 u, melted the middle of the stack at 5000 K, held it at 3200 K for 4.5 ps, cooled it to 1400 K in 9 ps and then to 100 K, and relaxed it. r²SCAN at 500 eV (PAW, Γ point, dipole correction) then relaxed it for up to 12 steps, towards 0.12 eV/Å. Atoms tagged 0 stayed where the potentials put them, and those tagged 2 moved as one body. The undoped stacks' and crystalline oxides' values were calculated beforehand in the DFT code, with the same PAW files. A threshold shift is the vacuum step of a blank, which is the same stack with a layer of HfO₂, less this stack's.", "check_against_measurements": "This method missed its check: for six elements, differences between mean shifts were 0.32 V off, where 0.25 was allowed and predicting no change gives 0.44. That supports a large change's direction, and not its size. The other quantities are unchecked. No measured shift was compared for Ge. Measured with Sr alone, in other stacks: the most negative of five caps of unknown dose (Kirsch et al., Applied Physics Letters, 2008), whose shifts were 0.25 to 0.6 V in size (Sivasubramani et al., VLSI Symposium 2007).", "limits": "There is no silicon channel, gate metal or fixed charge, and the layer was put at the interface by hand. The potentials have no explicit long-range electrostatics. PET-MAD's energies favour large dipoles more than r²SCAN's do, so it probably exaggerates differences between layers. The slab's free faces can set its gap. The melt's height is fixed by an assumed volume for each oxide, which the added thickness mostly repeats.", "note": "This is one small glass. Its step scatters from glass to glass by 0.6 to 1.2 V, depending on the layer, so only the mean of many is a prediction. A state's shares are as the DFT code divides it among the atoms, and another division would give other shares.", "zero_of_the_shifts": "The blank only adds HfO₂ to HfO₂, which should shift nothing, yet its vacuum step lies 0.26 ± 0.05 V from that of the stack with no layer, for an unknown cause. So the zero of these shifts is unsure by about that much, and those from the blank were mostly more negative than the measured ones.", "threshold_shift_of_all_cells_V": {"mean": -0.5, "standard_error": 0.07, "cells": 128, "mean_from_the_stack_with_no_layer": -0.235}, "r2SCAN": {"vacuum_step_hafnia_less_silica_eV": -1.096, "slab_gap_eV": 3.809, "highest_filled_state_shares": {"O": 0.94, "Si": 0.0, "Hf": 0.06, "Sr": 0.0, "Ge": 0.0}, "lowest_empty_state_shares": {"O": 0.62, "Si": 0.03, "Hf": 0.06, "Sr": 0.03, "Ge": 0.25}, "threshold_shift_V": -0.599, "largest_force_left_eV_per_angstrom": 0.288, "dopants": {"Ge": {"effective_coordination_number": 3.96, "oxygen_bond_angstrom": 1.758, "share_of_its_oxygens_on_Si": 0.3, "share_of_its_oxygens_on_Hf": 0.5}, "Sr": {"effective_coordination_number": 5.37, "oxygen_bond_angstrom": 2.646, "share_of_its_oxygens_on_Si": 0.38, "share_of_its_oxygens_on_Hf": 0.54}}, "Si_O_Si_bridges": 45, "oxygens_on_one_Si": 7, "O_O_bonds": 0}, "structure_from_the_learned_potentials": {"cell_angstrom": [10.5, 10.5, 29.0], "elements": "O O O O O Si Si O O O O O O O Si O O Si O O O Si Si Si Si O O Si O O O Si O Si O O O O O O O Si O O O Si O Si O O Si Si O O Si O Si O O Si Si O O O Si O Si O O Si O Si O O O O Hf Hf O Hf Hf O O O O O O O O Hf O O Hf Hf O Hf O Hf Hf O O O Hf O Hf Hf O Hf O Hf O O O O Hf O Hf Hf O Hf O Hf O Hf O O O O O O O O O O O O O O O Hf Hf Hf O O O O O Sr O Ge O Ge Ge O Ge O Ge O O O O Ge Sr O O O", "tags": "0001000011000001111000010111010011111001001001101011111011010011100111102112122122111112222121222111112112221121221212221112111222121122212121121111111111111111111111", "positions_angstrom": [[8.595, 2.858, 5.142], [7.49, 2.323, 7.453], [4.572, 2.184, 7.737], [1.168, 8.72, 17.747], [8.938, 7.068, 8.394], [7.246, 3.088, 6.044], [4.482, 1.883, 6.148], [7.182, 4.684, 6.326], [7.559, 4.011, 11.996], [3.612, 0.523, 9.657], [0.291, 10.341, 7.807], [3.583, 8.041, 5.69], [9.866, 8.601, 6.101], [5.073, 6.066, 6.255], [10.054, 2.414, 5.745], [0.31, 6.325, 12.237], [1.046, 5.652, 9.688], [6.173, 9.487, 10.046], [4.847, 2.751, 10.304], [5.875, 2.416, 5.464], [7.478, 7.368, 6.292], [3.532, 6.531, 6.295], [8.811, 2.454, 8.375], [0.418, 7.524, 13.296], [6.568, 6.095, 6.829], [8.491, 3.677, 9.378], [2.725, 8.789, 10.735], [2.115, 1.231, 12.474], [2.935, 6.519, 7.815], [3.454, 4.685, 9.713], [10.207, 0.818, 5.407], [3.209, 9.513, 6.278], [10.104, 0.897, 18.256], [9.971, 10.01, 11.774], [9.99, 8.702, 12.686], [3.073, 10.454, 12.731], [9.038, 1.164, 9.303], [2.65, 5.409, 5.481], [6.499, 6.269, 8.45], [6.153, 0.508, 9.443], [4.184, 0.282, 5.903], [2.167, 3.931, 6.022], [2.217, 4.564, 11.835], [8.343, 9.506, 7.919], [10.048, 2.59, 7.355], [7.679, 6.912, 9.383], [2.753, 2.287, 11.497], [9.527, 10.202, 8.817], [8.26, 5.99, 10.554], [0.786, 3.398, 5.318], [3.596, 3.713, 11.071], [3.009, 8.875, 12.366], [9.95, 9.533, 10.228], [4.936, 8.673, 9.428], [0.89, 5.184, 11.264], [2.064, 4.099, 7.656], [3.507, 9.431, 9.428], [1.896, 8.14, 13.239], [1.741, 9.798, 5.683], [8.58, 4.446, 10.776], [8.673, 8.107, 7.125], [3.147, 9.31, 7.88], [10.475, 7.166, 14.788], [6.266, 6.661, 12.145], [5.874, 8.17, 12.608], [3.262, 2.797, 5.617], [2.335, 5.307, 8.727], [7.364, 8.386, 9.956], [5.968, 9.496, 11.651], [4.826, 1.556, 9.259], [4.305, 8.114, 12.97], [0.245, 10.005, 6.217], [3.949, 2.804, 23.791], [5.652, 10.391, 15.785], [2.635, 2.808, 19.885], [1.508, 2.803, 23.851], [8.713, 1.253, 19.797], [2.657, 4.552, 23.426], [9.157, 8.052, 21.837], [9.096, 7.874, 16.114], [0.069, 6.302, 22.327], [9.198, 9.807, 23.787], [2.822, 6.811, 19.379], [1.334, 4.623, 18.814], [9.083, 8.393, 18.047], [4.15, 8.549, 17.53], [7.055, 2.684, 16.103], [9.197, 2.807, 23.79], [6.756, 2.804, 23.844], [2.656, 1.052, 23.425], [6.437, 1.055, 22.026], [4.752, 9.891, 20.205], [7.903, 4.554, 23.418], [1.1, 2.482, 18.59], [1.508, 9.801, 23.85], [0.07, 2.804, 22.321], [9.16, 1.06, 21.833], [7.646, 4.652, 15.787], [0.467, 4.593, 16.38], [5.242, 2.834, 20.21], [9.929, 3.501, 17.739], [7.854, 3.094, 19.53], [2.656, 8.051, 23.427], [10.08, 4.113, 11.353], [8.173, 8.139, 19.728], [5.319, 6.305, 22.317], [6.433, 4.555, 22.027], [7.904, 8.053, 23.419], [8.816, 9.69, 15.207], [1.1, 6.811, 18.339], [3.909, 1.055, 21.839], [6.396, 7.91, 18.958], [6.757, 6.305, 23.843], [3.95, 9.807, 23.797], [6.309, 4.523, 19.303], [3.908, 8.058, 21.84], [4.564, 8.024, 19.532], [7.906, 1.055, 23.417], [1.185, 1.053, 22.035], [0.072, 9.802, 22.32], [10.462, 6.397, 20.097], [3.219, 4.796, 19.818], [10.35, 2.758, 20.218], [5.319, 2.804, 22.318], [5.106, 6.055, 20.253], [6.242, 4.812, 14.368], [10.354, 9.716, 20.235], [1.183, 4.555, 22.04], [1.51, 6.302, 23.858], [3.952, 6.305, 23.794], [7.703, 10.122, 19.879], [6.758, 9.805, 23.845], [1.957, 5.96, 16.634], [9.544, 4.215, 15.022], [9.154, 4.56, 21.835], [3.906, 4.558, 21.837], [9.198, 6.304, 23.798], [2.072, 0.589, 18.935], [1.185, 8.049, 22.038], [3.997, 1.272, 19.736], [5.318, 9.805, 22.321], [9.492, 4.652, 19.5], [1.744, 1.895, 13.954], [6.435, 8.055, 22.028], [4.369, 2.379, 15.085], [7.883, 5.831, 19.723], [8.637, 0.225, 12.402], [9.365, 2.517, 13.286], [9.894, 6.001, 17.37], [7.766, 10.097, 13.891], [6.85, 8.618, 13.804], [0.657, 10.021, 18.736], [6.138, 4.966, 12.64], [0.624, 0.666, 11.995], [2.74, 1.793, 15.422], [2.811, 0.129, 15.96], [5.96, 1.593, 15.373], [6.963, 1.173, 13.942], [6.677, 4.987, 17.443], [4.366, 4.54, 18.316], [4.617, 4.327, 12.23], [4.276, 10.155, 16.87], [4.469, 6.018, 16.397], [7.691, 6.686, 15.687], [4.594, 1.051, 17.874], [1.792, 2.818, 16.538]]}, "structure_after_r2SCAN": {"cell_angstrom": [10.5, 10.5, 29.0], "elements": "O O O O O Si Si O O O O O O O Si O O Si O O O Si Si Si Si O O Si O O O Si O Si O O O O O O O Si O O O Si O Si O O Si Si O O Si O Si O O Si Si O O O Si O Si O O Si O Si O O O O Hf Hf O Hf Hf O O O O O O O O Hf O O Hf Hf O Hf O Hf Hf O O O Hf O Hf Hf O Hf O Hf O O O O Hf O Hf Hf O Hf O Hf O Hf O O O O O O O O O O O O O O O Hf Hf Hf O O O O O Sr O Ge O Ge Ge O Ge O Ge O O O O Ge Sr O O O", "tags": "0001000011000001111000010111010011111001001001101011111011010011100111102112122122111112222121222111112112221121221212221112111222121122212121121111111111111111111111", "positions_angstrom": [[8.595, 2.858, 5.142], [7.49, 2.323, 7.453], [4.572, 2.184, 7.737], [1.394, 9.366, 17.665], [8.938, 7.068, 8.394], [7.246, 3.088, 6.044], [4.482, 1.883, 6.148], [7.182, 4.684, 6.326], [7.525, 4.112, 12.021], [3.697, 0.517, 9.654], [0.291, 10.341, 7.807], [3.583, 8.041, 5.69], [9.866, 8.601, 6.101], [5.073, 6.066, 6.255], [10.054, 2.414, 5.745], [0.352, 6.376, 12.226], [1.047, 5.644, 9.687], [6.227, 9.535, 9.941], [4.894, 2.791, 10.274], [5.875, 2.416, 5.464], [7.478, 7.368, 6.292], [3.532, 6.531, 6.295], [8.811, 2.454, 8.375], [0.494, 7.602, 13.241], [6.568, 6.095, 6.829], [8.503, 3.662, 9.409], [2.912, 8.784, 10.76], [2.145, 1.304, 12.432], [2.935, 6.519, 7.815], [3.475, 4.719, 9.703], [10.207, 0.818, 5.407], [3.209, 9.513, 6.278], [10.438, 1.612, 18.046], [10.06, 10.072, 11.698], [10.098, 8.805, 12.669], [3.094, 10.528, 12.759], [9.036, 1.157, 9.295], [2.65, 5.409, 5.481], [6.499, 6.269, 8.45], [6.225, 0.563, 9.372], [4.184, 0.282, 5.903], [2.167, 3.931, 6.022], [2.225, 4.581, 11.829], [8.343, 9.506, 7.919], [10.048, 2.59, 7.355], [7.679, 6.925, 9.389], [2.785, 2.312, 11.407], [9.527, 10.202, 8.817], [8.289, 6.007, 10.548], [0.786, 3.398, 5.318], [3.618, 3.734, 11.039], [3.116, 8.95, 12.395], [10.031, 9.513, 10.183], [5.038, 8.71, 9.246], [0.89, 5.194, 11.268], [2.064, 4.099, 7.656], [3.596, 9.432, 9.401], [1.998, 8.152, 13.217], [1.741, 9.798, 5.683], [8.581, 4.458, 10.799], [8.673, 8.107, 7.125], [3.147, 9.31, 7.88], [10.527, 7.267, 14.751], [6.086, 6.741, 11.784], [5.896, 8.212, 12.441], [3.262, 2.797, 5.617], [2.335, 5.307, 8.727], [7.413, 8.418, 9.972], [5.851, 9.555, 11.516], [4.877, 1.582, 9.248], [4.42, 8.246, 13.088], [0.245, 10.005, 6.217], [4.24, 3.518, 23.648], [5.761, 10.808, 15.629], [3.004, 3.522, 19.624], [1.799, 3.517, 23.709], [9.071, 1.901, 19.659], [2.948, 5.266, 23.283], [9.448, 8.766, 21.694], [9.146, 8.262, 16.064], [0.36, 7.016, 22.184], [9.489, 10.521, 23.644], [3.084, 7.502, 19.328], [1.638, 5.338, 18.751], [9.225, 9.078, 17.845], [4.327, 9.17, 17.476], [7.33, 2.989, 15.12], [9.488, 3.521, 23.647], [7.047, 3.518, 23.702], [2.947, 1.766, 23.282], [6.728, 1.769, 21.883], [5.047, 10.577, 20.072], [8.194, 5.268, 23.276], [1.419, 3.223, 18.387], [1.799, 10.515, 23.707], [0.362, 3.518, 22.178], [9.451, 1.775, 21.691], [7.725, 5.03, 15.487], [0.611, 5.362, 16.081], [5.527, 3.556, 20.052], [10.277, 4.238, 17.56], [8.21, 3.74, 19.492], [2.947, 8.765, 23.284], [10.074, 4.146, 11.397], [8.433, 8.818, 19.584], [5.61, 7.019, 22.174], [6.724, 5.269, 21.885], [8.195, 8.767, 23.276], [8.791, 9.997, 14.979], [1.424, 7.447, 18.213], [4.2, 1.769, 21.697], [6.66, 8.606, 18.834], [7.048, 7.019, 23.7], [4.241, 10.521, 23.654], [6.629, 5.126, 19.145], [4.199, 8.772, 21.697], [4.835, 8.692, 19.441], [8.197, 1.769, 23.274], [1.476, 1.767, 21.893], [0.363, 10.516, 22.178], [10.695, 7.119, 19.943], [3.569, 5.499, 19.662], [10.706, 3.429, 20.052], [5.61, 3.518, 22.175], [5.417, 6.745, 20.129], [6.194, 5.442, 14.214], [10.648, 10.514, 20.076], [1.474, 5.269, 21.897], [1.801, 7.016, 23.715], [4.243, 7.019, 23.651], [8.016, 10.796, 19.77], [7.048, 10.519, 23.702], [2.203, 6.602, 16.475], [9.63, 4.654, 14.86], [9.445, 5.274, 21.692], [4.197, 5.272, 21.694], [9.489, 7.018, 23.656], [2.395, 1.29, 18.806], [1.476, 8.763, 21.895], [4.304, 1.951, 19.585], [5.609, 10.519, 22.179], [9.793, 5.325, 19.353], [1.755, 2.067, 13.853], [6.726, 8.769, 21.885], [4.475, 2.74, 14.727], [8.148, 6.473, 19.444], [8.704, 0.3, 12.207], [9.301, 2.594, 13.515], [10.168, 6.699, 17.264], [7.746, 10.172, 13.604], [7.066, 8.561, 13.488], [0.978, 10.747, 18.571], [6.082, 5.124, 12.514], [0.704, 0.709, 11.913], [2.841, 2.297, 15.246], [2.94, 0.721, 15.998], [6.023, 1.873, 14.843], [6.752, 1.121, 13.414], [7.093, 4.855, 17.265], [4.724, 5.412, 18.12], [4.623, 4.321, 12.22], [4.46, 10.77, 16.813], [4.669, 6.817, 16.138], [7.691, 7.067, 15.813], [4.921, 1.677, 17.731], [2.012, 3.496, 16.262]]}, "run_times": ["melt and quench of 2 cells with the learned potential PET-MAD, 64 runs (166 atoms): 2,012 to 7,295 s each on 4 vCPUs (AMD EPYC, Intel Xeon).", "r²SCAN relaxation, 128 runs (166 atoms): 103 to 1,021 s each on 16 vCPUs (AMD EPYC, Intel Xeon).", "HSE06 single point, 4 runs (166 atoms): 735 to 802 s each on 16 vCPUs (AMD EPYC, Intel Xeon)."]}